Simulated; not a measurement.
{"formula": "La2Cu4InSn3", "space_group": "P-4m2", "property": "relaxed structure and formation energy", "method": {"name": "r²SCAN", "program": "dft", "known_error": "On alloys and other crystals with few anions or none in our tests, it missed measured formation enthalpies by 0.05 eV per atom and volumes by 1.5% on average. Its competing phases and elements may have used any of our builds. Put on one zero, their energies agreed within 0.13 meV per atom in nine of ten, but about one magnetic run in fifty ended in another state."}, "notes": ["A learned potential took the relaxation's first steps, and DFT finished it. No distortion of lower symmetry was looked for, except any that an order of spins or orbitals brings, so the crystal may be unstable against one.", "The values with spin–orbit coupling rest on a further run, with no atom moved. All the others leave it out.", "The hull is built from a list of measured and predicted phases of these elements, in the same method. Most of those were relaxed by a learned potential and then loosely by DFT, which in a few left the potential's cell as it was.", "In our tests the cohesive energies of 22 transition metals missed by 0.4 eV per atom on average, and a compound carries its elements' errors in proportion.", "The states at the Fermi level are averaged over about 0.1 eV.", "A label such as Cu1 counts that element's sites, in the structure's order.", "Our list of phases has no other structure of this formula, so none was compared.", "r²SCAN puts grey tin, the reference for Sn, about 0.1 eV per atom too far below white tin, the metal (against the real difference in Mehl et al., arXiv:2010.07168). So a metal's formation energy can be about 0.1 eV too high for each Sn atom, as our fit to measured intermetallics also finds, with a wide scatter. That changes its energy above the hull only where elemental Sn is a competing phase."], "structure": {"cell": {"a": 4.461, "c": 10.735}, "sites": [["La", "2g", 0, 0.5, 0.2388], ["Cu", "1a", 0, 0, 0], ["Cu", "1b", 0.5, 0.5, 0], ["Cu", "2g", 0, 0.5, 0.6358], ["In", "1c", 0.5, 0.5, 0.5], ["Sn", "1d", 0, 0, 0.5], ["Sn", "2g", 0, 0.5, 0.8735]], "relaxed_in": "r²SCAN", "before_relaxation": {"source": "a calculated one from the Alexandria database", "space_group": "P-4m2", "cell": {"a": 4.484, "c": 10.852}, "sites": [["La", "2g", 0, 0.5, 0.2384], ["Cu", "1a", 0, 0, 0], ["Cu", "1b", 0.5, 0.5, 0], ["Cu", "2g", 0, 0.5, 0.6377], ["In", "1c", 0.5, 0.5, 0.5], ["Sn", "1d", 0, 0, 0.5], ["Sn", "2g", 0, 0.5, 0.8732]]}}, "values": {"formation_energy_eV_per_atom": -0.502, "energy_above_hull_meV_per_atom": 0, "cohesive_energy_eV_per_atom": 4.06, "band_gap_eV": 0.0, "states_at_fermi_level_per_eV_per_atom": 0.38, "unenhanced_sommerfeld_coefficient_mJ_per_K2_per_mol_of_atoms": 0.89, "density_g_per_cm3": 7.79, "volume_Å3_per_atom": 21.37, "magnetic_order": "none", "formation_energy_with_spin_orbit_eV_per_atom": -0.503, "band_gap_with_spin_orbit_eV": 0.0, "states_at_fermi_level_with_spin_orbit_per_eV_per_atom": 0.38, "dimensions_of_bonding": 3, "is_polar": false, "nearest_neighbours_Å": {"Cu–Sn": 2.55, "Cu–In": 2.67, "La–Sn": 3.38}, "neighbours": {"La": "6 Sn (4 at 3.38 and 2 at 3.58 Å), 8 Cu (4 at 3.40 and 4 at 3.43 Å) and 2 In at 3.58 Å [1 more Sn at 3.92 Å]", "Cu1 and Cu2": "4 Sn at 2.61 Å, 4 Cu at 3.15 Å and 4 La at 3.40 Å", "Cu3": "3 Sn (1 at 2.55 and 2 at 2.67 Å), 2 In at 2.67 Å and 4 La at 3.43 Å", "In": "4 Cu at 2.67 Å, 4 Sn at 3.15 Å and 4 La at 3.58 Å [distorted cuboctahedron]", "Sn1": "4 Cu at 2.67 Å, 4 In at 3.15 Å and 4 La at 3.58 Å [distorted cuboctahedron]", "Sn2": "5 Cu (1 at 2.55 and 4 at 2.61 Å) and 4 La at 3.38 Å [1 more La at 3.92 Å]"}, "lowest_mixture_of_other_formulas": [{"formula": "LaCu2Sn2", "space_group": "P4/nmm", "share_of_atoms": 0.5, "formation_energy_eV_per_atom": -0.501, "structure_is_from": "the Materials Project"}, {"formula": "LaCu2InSn", "space_group": "P4/nmm", "share_of_atoms": 0.5, "formation_energy_eV_per_atom": -0.485, "structure_is_from": "OQMD"}], "energy_above_that_mixture_meV_per_atom": -9}, "notes_on_the_results": {"notes": ["The formation energy is relative to double hcp La, fcc Cu, tetragonal In and grey Sn.", "The relaxed crystal is itself among the listed phases, one from Alexandria.", "No lower state came from starting with parallel or opposed spins."]}, "run_times": {"relaxation_and_ground_state": ["The learned potential PET-MAD, first guess at the structure, which DFT may not use (10 atoms): 15 s on 4 vCPUs (AMD EPYC).", "r²SCAN single point, 9 runs: from 12 s (10 atoms, 144 k-points, light settings) to 57 s (20 atoms, 72 k-points, spin-polarised, light settings) on 4 vCPUs (AMD EPYC), summing to 4.5 min.", "r²SCAN single point, 2 runs (20 atoms, 72 k-points, spin-polarised, light settings): 26 to 35 s each on 16 vCPUs (AMD EPYC).", "r²SCAN relaxation (10 atoms, 196 k-points, 5 steps): 13 s on 16 vCPUs (AMD EPYC).", "r²SCAN single point with band energies (10 atoms, 200 k-points, bands at 121 k-points): 9 s on 16 vCPUs (AMD EPYC).", "r²SCAN single point with density of states (10 atoms, 147 k-points, 1,176-point k-mesh for the density of states): 13 s on 16 vCPUs (AMD EPYC).", "r²SCAN+SOC single point with density of states (10 atoms, 147 k-points, 1,176-point k-mesh for the density of states): 44 s on 16 vCPUs (AMD EPYC).", "Together these used 57 vCPU-minutes."]}}